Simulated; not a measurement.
{"formula": "ScVRu2", "space_group": "Fm-3m", "property": "relaxed structure and formation energy", "method": {"name": "r²SCAN", "program": "dft", "known_error": "On alloys and other crystals with few anions or none in our tests, it missed measured formation enthalpies by 0.05 eV per atom and volumes by 1.5% on average. Its competing phases and elements may have used any of our builds. Put on one zero, their energies agreed within 0.13 meV per atom in nine of ten, but about one magnetic run in fifty ended in another state."}, "notes": ["A learned potential took the relaxation's first steps, and DFT finished it. No distortion of lower symmetry was looked for, except any that an order of spins or orbitals brings, so the crystal may be unstable against one.", "The hull is built from a list of measured and predicted phases of these elements, in the same method. Most of those were relaxed by a learned potential and then loosely by DFT, which in a few left the potential's cell as it was.", "In our tests the cohesive energies of 22 transition metals missed by 0.4 eV per atom on average, and a compound carries its elements' errors in proportion.", "The states at the Fermi level are averaged over about 0.1 eV.", "The formation energy is relative to hcp Sc (ferromagnetic in r²SCAN, unlike the real metal; the moments lower that metal by about 40 meV per Sc atom), bcc V and hcp Ru.", "The relaxed crystal is itself among the listed phases, one from the Materials Project."], "caution": "Some of these results are doubtful; see the notes after them.", "structure": {"cell": {"a": 6.158}, "sites": [["Sc", "4a", 0, 0, 0], ["V", "4b", 0.5, 0.5, 0.5], ["Ru", "8c", 0.25, 0.25, 0.25]], "relaxed_in": "r²SCAN", "before_relaxation": {"source": "a calculated one from the Materials Project", "space_group": "Fm-3m", "cell": {"a": 6.17}, "sites": [["Sc", "4a", 0, 0, 0], ["V", "4b", 0.5, 0.5, 0.5], ["Ru", "8c", 0.25, 0.25, 0.25]]}}, "values": {"formation_energy_eV_per_atom": -0.501, "energy_above_hull_meV_per_atom": 21, "cohesive_energy_eV_per_atom": 5.82, "band_gap_eV": 0.0, "states_at_fermi_level_per_eV_per_atom": 0.19, "unenhanced_sommerfeld_coefficient_mJ_per_K2_per_mol_of_atoms": 0.45, "density_g_per_cm3": 8.48, "volume_Å3_per_atom": 14.6, "magnetic_order": "none", "dimensions_of_bonding": 3, "is_polar": false, "nearest_neighbours_Å": {"Sc–Ru": 2.67, "V–Ru": 2.67}, "neighbours": {"Sc": "8 Ru at 2.67 Å and 6 V at 3.08 Å", "V": "8 Ru at 2.67 Å and 6 Sc at 3.08 Å", "Ru": "4 Sc at 2.67 Å, 4 V at 2.67 Å and 6 Ru at 3.08 Å"}, "lowest_mixture_of_other_formulas": [{"formula": "ScV2Ru3", "space_group": "P4/mmm", "share_of_atoms": 0.5, "formation_energy_eV_per_atom": -0.443, "structure_is_from": "Alexandria"}, {"formula": "Sc2VRu3", "space_group": "Cmmm", "share_of_atoms": 0.5, "formation_energy_eV_per_atom": -0.554, "structure_is_from": "Alexandria"}], "energy_above_that_mixture_meV_per_atom": -2}, "notes_on_the_results": {"notes": ["The crystal lies 21 meV per atom above another structure of this formula, one from OQMD in space group P4/mmm. That structure has a formation energy of −0.522 eV per atom and 14.8 Å³ per atom, and is listed with 4 atoms in its primitive cell. On its own mesh of k-points, that structure's gap is zero in r²SCAN.", "No lower state came from starting with parallel or opposed spins.", "Its electrons could fill whole bands, but these overlap the next by at least 0.72 eV."]}, "run_times": {"relaxation_and_ground_state": ["r²SCAN single point, 7 runs: from 4 s (4 atoms, 6×6×6 k-mesh, spin-polarised) to 10 s (8 atoms, 256 k-points, spin-polarised, light settings) on 4 vCPUs (AMD EPYC), summing to 44 s.", "r²SCAN relaxation, 2 runs (4 atoms): 6 s (9×9×9 k-mesh, 5 steps) and 12 s (15×15×15 k-mesh, 4 steps) on 4 vCPUs (AMD EPYC).", "r²SCAN single point with band energies, 4 runs (4 atoms, 9×9×9 k-mesh): from 4 s (bands at 23 k-points) to 9 s (bands at 378 k-points) on 4 vCPUs (AMD EPYC), summing to 26 s.", "Together these used 5.9 vCPU-minutes."]}}